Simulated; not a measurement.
{"formula": "LaFe2Si2", "space_group": "I4/mmm", "property": "altermagnetism and spin splitting", "method": {"name": "r²SCAN", "program": "dft", "known_error": "Its classing of a given order agreed with a second analysis for all 137 antiferromagnets in our tests, so it is as sure as the calculated order and structure."}, "notes": ["These values belong to the calculated collinear order, which may well not be the real one, and another order would have others.", "In the calculated order, spins are opposed in half of the Fe–Fe pairs at 2.91 Å and in all at 4.12 Å. The real crystal's pattern can be another.", "The remaining notes are on the crystal's structure and ground state.", "r²SCAN puts the magnetic metals Cr, Fe and Co too low in energy beside many of their compounds, so one that has been made can seem unstable, most of all where that element is among its competing phases.", "r²SCAN can give a metal moments that are too large, or that the real one lacks, and can choose the wrong order."], "caution": "The crystal's structure or ground state is in some doubt; see the notes after the results.", "values": {"is_altermagnet": false, "largest_spin_moment_within_a_sphere_μB": 2.43}, "structure": {"cell": {"a": 4.116, "c": 10.124}, "sites": [["La", "2a", 0, 0, 0], ["Fe", "4d", 0, 0.5, 0.25], ["Si", "4e", 0, 0, 0.3687]], "relaxed_in": "r²SCAN", "starting_structure": "a calculated one from the Materials Project"}, "ground_state": {"method": "r²SCAN", "program": "dft", "energy_above_hull_meV_per_atom": 26, "magnetic_order": "antiferromagnetic"}, "notes_on_the_results": {"notes": ["It isn't an altermagnet, since a translation takes one spin's atoms to the other's, which makes the two spins' bands the same at every k-point. None of the orders that were searched is one.", "The remaining notes are on the crystal's structure and ground state.", "In its magnetic order, a distortion strains the crystal by up to 1.6%, which is averaged out in the structure that is given."]}}